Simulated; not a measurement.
{"formula": "YbNiGa4", "space_group": "Cmcm", "property": "Bader charges", "method": {"name": "r²SCAN, with Bader's analysis of the density", "program": "our DFT code", "known_error": "In our tests on over 100 crystals, our DFT code's and VASP's mean charges of an element differed by 0.01 e in the median, and by about 0.3 e at most, in perchlorates, where our DFT code's match a calculation with all the electrons."}, "notes": ["Sites are numbered by element in the order of the structure's list, and are given only where an element's atoms differ by 0.05 e or more.", "A Bader charge is not an oxidation state: in a salt it's usually smaller, and in an alloy it also counts how the atoms share the space.", "Our own script averages the atoms' charges, and gives any maximum of the density on a bond between two like atoms of a non-metal or metalloid to those atoms.", "Electrons between the atoms, as in an electride, count as an atom's unless the density has a maximum there.", "The values leave out spin–orbit coupling.", "The remaining notes are on the crystal's structure and ground state.", "r²SCAN binds trivalent Yb too weakly, by about 0.6 eV for each Yb atom beyond its usual error, and divalent YbCl₂ by 0.4, in our tests against measurement. It also puts Yb's filled 4f levels too high, which narrows the gap of a compound of divalent Yb or closes it."], "structure": {"cell": {"a": 4.066, "b": 15.254, "c": 6.43}, "sites": [["Yb", "4c", 0, 0.3802, 0.25], ["Ni", "4c", 0, 0.7221, 0.25], ["Ga", "4a", 0, 0, 0], ["Ga", "4c", 0, 0.5704, 0.25], ["Ga", "8f", 0, 0.1863, 0.0497]], "relaxed_in": "r²SCAN", "starting_structure": "a calculated one from the Materials Project"}, "values": {"mean_charges_e": {"Yb": 1.36, "Ni": -0.73, "Ga": -0.16}, "charges_of_unlike_sites_e": {"Ga1": -0.35, "Ga2": -0.15, "Ga3": -0.07}, "mean_basin_volumes_Å3": {"Yb": 15.6, "Ni": 14.5, "Ga": 17.4}}, "ground_state": {"method": "r²SCAN", "program": "our DFT code", "energy_above_hull_meV_per_atom": 0, "magnetic_order": "none"}, "notes_on_the_results": {"notes": ["The remaining notes are on the crystal's structure and ground state.", "Spin–orbit coupling takes the ground state's density of states at the Fermi level from 0.37 to 0.50 per eV per atom."]}, "run_times": {"this_property": ["Our DFT code, r²SCAN single point with Bader charges (12 atoms, 480 k-points): 27 s on 16 vCPUs (AMD EPYC)."]}}